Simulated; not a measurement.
{"property": "capture of carriers at a defect's level", "host": "α-Al₂O₃", "formula": "Al2O3", "space_group": "R-3c", "defect": "C on a site of Al next to Y on a site of Al", "symbol": "C_Al–Y_Al", "level": "(+3/+2)", "series": ["Capture at the levels of C_Al–Y_Al in α-Al₂O₃", "Capture at the (+3/+2) level of C_Al in α-Al₂O₃, alone and with a neighbouring defect", "Capture at the (+3/+2) level of Y_Al in α-Al₂O₃, alone and with a neighbouring defect"], "method": "Every value is calculated by DFT, and not measured, in our plane-wave PAW DFT code. Each is under its method's name: the screened hybrid HSE06; DD-r²SCAN, which is r²SCAN with a share of 1/ε∞ = 0.322 of unscreened exact exchange; the middle-range hybrid HISS; or plain r²SCAN, whose gap is too narrow. The cell has 190 sites, on r²SCAN's lattice, with one mean-value k-point and smooth cutoffs centred on 510 eV (HSE06 and HISS) and 540 eV (DD-r²SCAN and r²SCAN). Each charge's start came from a search of many sites, shapes and spins in r²SCAN and HSE06, on an earlier build. HSE06 relaxed those starts. To find two states that a downhill path joins, one charge's structure is then given the other charge and relaxed. Each method relaxed both states at those spins, and followed each along the line through the minima, with closed shells kept unpolarised. Lower electronic states were searched for at both minima's structures, and not at the other points. The points take a looser SCF tolerance than the default, which moved a test's energy by under 0.2 meV. Where the carrier leaves its orbital on the defect, the difference of the two curves is extended as a straight line. Levels have Kumagai and Oba's correction (Phys. Rev. B 89, 195205), and count from that method's own band edges. The ions beyond the cell are added, as a second vibration that a point charge displaces, to the relaxation energies, Huang–Rhys factors, light, barriers and cross-sections. Cross-sections follow Alkauskas, Yan and Van de Walle (Phys. Rev. B 90, 075202), on each method's anharmonic curves. All take HSE06's electron–phonon coupling with the bands within 26 meV of the edge, uncorrected for the cell's charge, and a point charge's Sommerfeld factor at HSE06's harmonic mean mass. That analysis is by our own code. There is no spin–orbit coupling, dispersion term, vibrational entropy or narrowing of the gap by vibrations.", "lab_check": {"result": "This kind missed most of the marks that were set before it was compared with measurements. Only its levels passed. The figures are HSE06's, mostly for Si, Ge and GaN, and no gate oxide or silicon nitride was checked.", "levels": "Passed in HSE06 and DD-r²SCAN, and missed in the other two. 55 of 57 were found, and missed by 0.13 eV on average (10% of the gap), and by up to 0.67. DD-r²SCAN's missed by 0.13, HISS's by 0.18 and r²SCAN's by 0.28. Differences within a host missed by 0.14 eV, which is 90% of their mean size, though those over 0.2 eV had the right sign in 93% of pairs. The only three in oxides (Ga₂O₃ and ZnO) were all about 0.4 eV too shallow (34 to 71% of their depth). HSE06's gaps of GaN and AlN are 8% too narrow, and the other hybrids' 5 to 16% too wide. Oxides' gaps may be further off.", "relaxation_energies": "Missed. 20 were too large by 0.17 eV on average (53% of the measured mean), as an offset and not a factor, and the other hybrids' were larger still. In GaN about 0.07 eV of that comes from how the measured ones are defined. Changes within a host were good to 28%, and those over 0.1 eV had the right sign in 96% of pairs. Ten phonon energies were 37% too low, largely as they leave out the ions beyond the cell.", "light": "Missed. All 16 energies were too low, by 0.45 eV on average (17%; DD-r²SCAN's missed by 12% and HISS's by 11%) and by up to 1.3 in ZnO, though changes over 0.2 eV within a host all had the right sign. Ten widths in GaN were within 11% on average, but their order was unreliable.", "cross_sections": "Missed badly. 30 of 44 got a value. The 16 that release under three times their relaxation energy were off by a median factor of 10, and by up to 10⁵. The other 14 were off by a median factor of about 6,000, and by up to 10¹⁰ or more, nearly all too low, as were all 7 at attractive centres.", "barriers": "Missed. The cross-sections' own had a value for only 11, which missed by 0.02 eV on average, or as much as their size. Of the 16 classical barriers on the curves, 8 were under 0.1 eV, and the rest were 0.12 to 2.3 eV. So a high barrier or a small cross-section here doesn't show that the real capture is slow."}, "known_error": "A random sample, of 69 levels of 25 defects, was repeated in HSE06 in a cell about twice as large, at one k-point. In gaps over 2 eV the levels moved by 0.3% of the gap on average, the relaxation energies by 1.5% of their mean and the barriers by 5% of theirs. In narrower gaps those were 1.3%, 7% and 27%, the last mostly in a few cases. Cross-sections typically moved under twofold, but at worst by over 10⁵ (in Ge). By the later, fuller set of those repeats, about one in nine distances between the minima, and one in seven Huang–Rhys factors, moved by 10% or more. Searching 26 crossings in all coordinates changed their barriers by about 20% of their mean, and lowered 5 by over 0.1 eV. In a small cell, VASP's HSE06 repeated 172 sums of the two relaxation energies to 0.3% of their mean in the wider gaps, and to 0.5% in the narrower. In one more it ended in another electronic state, and was 55% higher. A barrier that rests on an extended curve is rough. Searching 61 defects again, with three times the random moves, found a lower state at 7 of their 183 stable charges (4%).", "definitions": "Q is the mass-weighted distance along the straight line from the higher charge's minimum (x = 0) to the lower's (x = 1). A charge's relaxation energy is its energy at the other's structure above its own minimum. Its phonon energy is from the cell's curvature along Q about that minimum, and its Huang–Rhys factor counts the phonons in its relaxation. A barrier on the curves is the least classical energy at which the two states meet, with the carrier at its band's edge. Tunnelling or a crossing off the line can make a real activation energy far lower, and a repulsive centre's field adds to it. Marcus's is (released − λ)²/4λ, for the mean relaxation energy λ, where the two are within twofold. A capture is inverted if it releases more than the final charge's relaxation energy. Light's energies are vertical ones, between the level and that band's edge. They're given where they lie in the gap and both charges keep the carrier on the defect, and don't show that it glows. A width is at half height, for a Gaussian. It takes one vibration along the line for all those in the cell, and so is narrower than they would give wherever soft and stiff ones both take part. A cross-section is for direct capture by many phonons alone, into one final structure, and is the coefficient over √(3kT/m), with the density-of-states mass. It leaves out capture through excited or hydrogen-like states, other vibrations, Auger capture and light, so a real one can be far larger. The carrier is taken to be in its band, though many oxides trap holes by themselves. A host's atom between the sites, with an empty site beside it, has sometimes just swung aside by about 1 Å, with its bonds whole. A small v is a vacancy.", "notes_with_values_in_HSE06_unless_they_name_another_method": ["Some of these results are doubtful; see the notes after them."], "band_gap_eV": {"HSE06": 8.11, "DD-r²SCAN": 10.15, "HISS": 9.45, "r²SCAN": 7.15}, "level_above_valence_band_eV": {"HSE06": 0.2, "DD-r²SCAN": 1.28, "HISS": 0.72, "r²SCAN": -0.46}, "distance_between_the_minima_u½Å": {"HSE06": 1.83, "DD-r²SCAN": 1.91, "HISS": 1.9, "r²SCAN": 1.7}, "longest_move_of_an_atom_Å": {"HSE06": 0.16, "DD-r²SCAN": 0.19, "HISS": 0.19, "r²SCAN": 0.15}, "part_of_each_relaxation_energy_from_ions_beyond_the_cell_eV": 0.39, "states": [{"charge": 3, "net_spin_μB": 2, "structure_in_HSE06": "One C lies 0.84 Å from a 6-fold site of Al, with 3 O at 1.28 to 1.29 Å. One Y lies 0.33 Å from a 6-fold site of Al, with 7 O at 2.03 to 3.03 Å. Those two atoms are 3.13 Å apart.", "relaxation_is_a_rough_one_from_an_extended_curve_in": "HSE06 and r²SCAN", "relaxation_energy_eV": {"HSE06": 1.25, "DD-r²SCAN": 1.6, "HISS": 1.59, "r²SCAN": 0.78}, "phonon_energy_meV": {"HSE06": 50, "DD-r²SCAN": 54, "HISS": 54, "r²SCAN": 41}, "Huang_Rhys_factor": {"HSE06": 21.0, "DD-r²SCAN": 26.0, "HISS": 26.0, "r²SCAN": 13.0}}, {"charge": 2, "net_spin_μB": 1, "structure_in_HSE06": "One C lies 0.89 Å from a 6-fold site of Al, with 3 O at 1.28 to 1.29 Å. One Y lies 0.34 Å from a 6-fold site of Al, with 6 O at 2.01 to 2.38 Å. Those two atoms are 3.10 Å apart.", "relaxation_energy_eV": {"HSE06": 1.49, "DD-r²SCAN": 1.71, "HISS": 1.71, "r²SCAN": 1.08}, "phonon_energy_meV": {"HSE06": 55, "DD-r²SCAN": 57, "HISS": 57, "r²SCAN": 51}, "Huang_Rhys_factor": {"HSE06": 24.0, "DD-r²SCAN": 27.0, "HISS": 27.0, "r²SCAN": 17.0}}], "electron_capture": {"reaction": "C_Al–Y_Al(+3) + e⁻ → C_Al–Y_Al(+2)", "centre": "attractive", "energy_released_eV": {"HSE06": 7.91, "DD-r²SCAN": 8.87, "HISS": 8.72, "r²SCAN": 7.61}, "barrier_rests_on_an_extended_curve_in": "HSE06, DD-r²SCAN, HISS and r²SCAN", "barrier_on_the_curves_eV": {"HSE06": "over 2.5", "DD-r²SCAN": "over 2.5", "HISS": "over 2.5", "r²SCAN": "over 2.5"}, "Marcus's_barrier_eV": {"HSE06": "over 2.5", "DD-r²SCAN": "over 2.5", "HISS": "over 2.5", "r²SCAN": "over 2.5"}, "emitted_light_eV": {"HSE06": 6.42, "DD-r²SCAN": 7.16, "HISS": 7.01, "r²SCAN": 6.53}, "its_width_at_0_K_eV": {"HSE06": 0.69, "DD-r²SCAN": 0.78, "HISS": 0.79, "r²SCAN": 0.61}, "doubts_on_the_cross_section": "In HSE06 the capture releases over three times its relaxation energy, where one vibration gives far too little, and other routes usually take over. An attractive centre often captures much faster through its hydrogen-like states.", "direct_multiphonon_cross_section_at_300_K_cm²": {"HSE06": "under 1e-24", "DD-r²SCAN": "under 1e-24", "HISS": "under 1e-24", "r²SCAN": "under 1e-24"}, "in_HSE06": {"coupling_eV_per_u½Å": 0.0061, "coupling_taken_at": "C_Al–Y_Al(+3)", "Sommerfeld_factor_at_300_K": 30.0}}, "hole_capture": {"reaction": "C_Al–Y_Al(+2) + h⁺ → C_Al–Y_Al(+3)", "centre": "repulsive", "energy_released_eV": {"HSE06": 0.2, "DD-r²SCAN": 1.28, "HISS": 0.72, "r²SCAN": -0.46}, "barrier_on_the_curves_eV": {"DD-r²SCAN": 0.02}, "Marcus's_barrier_eV": {"HSE06": 0.25, "DD-r²SCAN": 0.02, "HISS": 0.13, "r²SCAN": 0.52}, "absorbed_light_that_frees_the_carrier_eV": {"HSE06": 1.69, "DD-r²SCAN": 2.99, "HISS": 2.43, "r²SCAN": 0.62}, "doubts_on_the_cross_section": "A point charge overstates the repulsion of so heavy or weakly screened a carrier.", "direct_multiphonon_cross_section_at_300_K_cm²": {"HSE06": "under 1e-24", "DD-r²SCAN": 1e-21, "HISS": 2.7e-23, "r²SCAN": "under 1e-24"}, "in_HSE06": {"coupling_eV_per_u½Å": 0.0061, "coupling_taken_at": "C_Al–Y_Al(+3)", "Sommerfeld_factor_at_300_K": 5.9e-06}}, "agreement_between_methods": {"the_level_lies": {"in the gap's lower half": "HSE06, DD-r²SCAN and HISS", "outside the gap": "r²SCAN"}, "the_lower_barrier_on_the_curves_is": {"the hole's": "HSE06, DD-r²SCAN, HISS and r²SCAN"}, "the_electron's_capture_is": {"inverted": "HSE06, DD-r²SCAN, HISS and r²SCAN"}, "the_hole's_capture_is": {"not inverted": "HSE06, DD-r²SCAN, HISS and r²SCAN"}, "range_of_λ_among_the_hybrids_as_percent_of_its_mean": 18}, "atoms_in_HSE06": {"orbital_that_takes_the_carrier": "By Löwdin's projections at x = 0.5 and one k-point, which can make like atoms differ, it has 65% on O9 (mostly p) and 14% on O15 (mostly p), and 5% on the half of the atoms that is furthest from the defect.", "bonds_and_near_distances_that_change_most_Å_from_+3_to_+2": ["O9–Y1 3.277 → 3.097", "O9–Al3 2.095 → 1.923", "Al1–O12 1.893 → 2.022", "Al1–O9 1.888 → 1.782", "Al2–O14 1.862 → 1.960", "Al3–O13 1.836 → 1.930"], "columns": "atom | place at x = 0, in Å from the defect's middle | move to x = 1, in Å | moments at x = 0 and 1, in μB | Bader charges likewise", "nearest_atoms": ["C1 | -1.15 0.70 0.81 | 0.00 -0.01 0.04 | 0.01 0.00 | 2.40 2.40", "Y1 | 1.15 -0.70 -0.81 | -0.02 0.06 0.00 | 0.01 0.00 | 2.23 2.23", "O1 | 0.14 0.71 0.83 | 0.00 -0.03 0.07 | 0.01 0.00 | -1.39 -1.40", "O2 | -1.78 -0.42 0.85 | -0.01 -0.01 0.02 | 0.00 0.00 | -1.41 -1.41", "O3 | -1.79 1.81 0.74 | 0.00 -0.01 0.06 | 0.01 0.01 | -1.41 -1.41", "O4 | -0.75 -0.50 -1.53 | -0.03 -0.08 0.03 | 0.09 0.06 | -1.54 -1.55", "O5 | 2.15 -2.41 -1.39 | -0.02 0.03 -0.01 | 0.00 0.00 | -1.65 -1.65", "O6 | 2.31 0.93 -1.38 | 0.02 0.01 -0.01 | 0.01 0.00 | -1.65 -1.65", "O7 | 0.58 -2.00 0.92 | -0.01 0.01 0.00 | 0.00 0.00 | -1.67 -1.67", "O8 | 2.72 -0.61 0.89 | 0.00 0.00 0.00 | 0.00 0.00 | -1.67 -1.68", "O9 | -0.34 2.12 -1.57 | 0.00 -0.12 0.07 | 0.73 0.01 | -1.05 -1.69", "O10 | -2.82 0.63 -1.66 | -0.01 0.01 0.03 | 0.61 0.62 | -1.16 -1.15", "O11 | 0.38 -2.04 -3.49 | 0.00 -0.01 -0.02 | 0.01 0.00 | -1.72 -1.72", "Al1 | -1.05 3.54 -0.54 | 0.05 -0.13 -0.09 | 0.01 0.00 | 2.59 2.59", "Al2 | 1.41 2.17 -2.31 | -0.11 0.00 0.04 | 0.01 0.00 | 2.59 2.59", "Al3 | -1.16 0.66 -2.82 | 0.04 0.06 0.12 | 0.01 0.01 | 2.59 2.59", "O12 | -1.81 4.60 0.82 | 0.02 -0.01 -0.02 | 0.00 0.00 | -1.72 -1.72", "O13 | -1.86 -0.82 -3.66 | 0.01 0.02 0.02 | 0.00 0.00 | -1.72 -1.71", "O14 | 2.77 2.09 -3.58 | -0.01 0.01 0.01 | 0.00 0.00 | -1.72 -1.72", "O15 | 0.54 3.35 -3.50 | 0.05 0.02 -0.08 | 0.14 0.00 | -1.62 -1.73"]}, "curves_in_HSE06": {"columns": "x | Q in u½Å | the cell's energy in eV above its own minimum, of C_Al–Y_Al(+3) | of C_Al–Y_Al(+2). Brackets mark a point that the curve leaves out, as one charge's electrons are changing their state there or before it, and a dash one that wasn't obtained.", "points": ["-1.56 | -2.86 | 2.606 | –", "-1.16 | -2.12 | 1.405 | –", "-0.76 | -1.40 | 0.605 | (2.472)", "-0.38 | -0.70 | 0.147 | (1.772)", "0.00 | 0.00 | 0.000 | 1.093", "0.25 | 0.46 | 0.061 | 0.641", "0.50 | 0.92 | 0.238 | 0.290", "0.75 | 1.37 | 0.506 | 0.073", "1.00 | 1.83 | (0.683) | 0.000", "1.35 | 2.46 | (0.871) | 0.146", "1.70 | 3.11 | (1.349) | 0.608", "2.06 | 3.76 | (2.151) | 1.409", "2.42 | 4.43 | (3.343) | 2.611"]}, "host_crystal": {"primitive_cell_Å": ["-4.7596 0.0000 0.0000", "2.3798 -4.1219 0.0000", "-2.3798 1.3740 4.3321"], "supercell_matrix": [[-2, -3, -1], [0, 2, -1], [3, 0, -1]], "nearest_image_Å": 12.7, "means_over_directions_in_r²SCAN": {"optical_permittivity": 3.1, "static_permittivity": 10.1, "mean_longitudinal_optical_phonon_meV": 108}, "masses_of_one_band_and_valley_in_HSE06": {"electron": {"density_of_states": 0.38, "harmonic_mean": 0.38}, "hole": {"density_of_states": 2.1, "harmonic_mean": 0.9}}}, "notes_on_the_results": {"notes_with_values_in_HSE06_unless_they_name_another_method": ["The search for starts, in HSE06 or r²SCAN, met a state well under its own lowest C_Al–Y_Al(+3), at this charge or another, in which the host had rearranged further or another defect had formed. That state wasn't taken as a start.", "In r²SCAN the level lies outside the gap, so one of the two charges would give up its carrier to a band."]}, "run_times": ["HSE06 relaxation and search for lower electronic states in our DFT code, 3 runs (190 atoms): 24 to 36 s each on one H100.", "HSE06 in our DFT code: both charges' relaxations, the points of both curves, and the searches for lower electronic states (190 atoms): 242 s on one H100.", "HSE06 relaxation of the perfect supercell, and band edges in the primitive cell, in our DFT code (190 atoms): 22 s on one H200.", "HSE06 electron–phonon couplings with the band edges in our DFT code (190 atoms): 137 s on one H100.", "DD-r²SCAN in our DFT code: both charges' relaxations, the points of both curves, and the searches for lower electronic states (190 atoms): 361 s on one H100.", "DD-r²SCAN relaxation of the perfect supercell, and band edges in the primitive cell, in our DFT code (190 atoms): 14 s on one H200.", "HISS in our DFT code: both charges' relaxations, the points of both curves, and the searches for lower electronic states (190 atoms): 298 s on one H100.", "HISS relaxation of the perfect supercell, and band edges in the primitive cell, in our DFT code (190 atoms): 28 s on one H200.", "r²SCAN in our DFT code: both charges' relaxations, the points of both curves, and the searches for lower electronic states (190 atoms): 915 s on 32 vCPUs (Intel Xeon 6975P-C).", "r²SCAN relaxation of the perfect supercell, and band edges in the primitive cell, in our DFT code (190 atoms): 12 s on 32 vCPUs (AMD EPYC)."]}